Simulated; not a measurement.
{"formula": "ScZrAl2", "space_group": "P4/mmm", "property": "magnetic ground state among collinear orders", "method": {"name": "r²SCAN", "program": "dft", "known_error": "On metals with no moment on V to Ni or in an f shell in our tests, it told rightly whether a magnet has a net moment or is an antiferromagnet in 4 of 7, gave moments to 7 of 18 that have no magnetic order, and made weak magnets' moments several times too large. Its competing phases and elements may have used any of our builds. Put on one zero, their energies agreed within 0.13 meV per atom in nine of ten, but about one magnetic run in fifty ended in another state."}, "notes": ["The moments are spins alone, and a site's is that within a sphere whose radius is about 0.4 of its atom's shortest bond."], "caution": "Some of these results are doubtful; see the notes after them.", "structure": {"cell": {"a": 3.035, "c": 8.38}, "sites": [["Sc", "1a", 0, 0, 0], ["Zr", "1b", 0, 0, 0.5], ["Al", "2h", 0.5, 0.5, 0.2511]], "relaxed_in": "r²SCAN", "starting_structure": "a calculated one from the Alexandria database"}, "values": {"magnetic_order": "antiferromagnetic", "kind_of_order_is_decided_in_this_method": false, "net_moment_μB_per_formula_unit": 0.0, "site_moments_μB": {"Sc": [0.27, -0.27]}, "list_of_orders": [{"order": "the ground state's order (spins opposed in none of the Sc–Sc pairs at 3.04 Å and all at 8.38 Å)", "energy_meV_per_magnetic_atom": -0.2}, {"order": "spins opposed in none of the Sc–Sc pairs at 3.04 Å and half at 8.38 Å", "energy_meV_per_magnetic_atom": -0.2}, {"order": "parallel spins", "energy_meV_per_magnetic_atom": 0}, {"order": "spins opposed in half of the Sc–Sc pairs at 3.04 Å and none at 8.38 Å", "energy_meV_per_magnetic_atom": 8.2}]}, "ground_state": {"method": "r²SCAN", "program": "dft", "energy_above_hull_meV_per_atom": 39}, "notes_on_the_results": {"notes": ["By their coarse meshes of k-points, the list's energies can be several meV off.", "The magnetic order is undecided, since the lowest states are too close to rank with confidence. One of them has a net moment of 0.3 μB per formula unit, and the values are for another. Spins are parallel out to 6.79 Å, and opposed in all of the Sc–Sc pairs at 8.38 Å and in none at 8.58 Å. The spins form alternating (001) layers, 8.4 Å apart. DFT often gives a metal weak moments that the real one lacks, so this one's may not be real.", "This is the lowest state found from nine collinear starts. The list's distances and energies, per Sc, are from rougher runs with fewer k-points, on the structure relaxed from parallel spins. With the full k-points, and relaxed only where that promised a gain, this state lies 0.4 meV per Sc below parallel spins. Relaxing this order promised next to no gain, so its structure is the one to which the parallel start relaxed. The list leaves out further states, from +9.6 up."]}}